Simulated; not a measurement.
{"material": "ScNi₅ on 4H-SiC(000-1)", "family": "contacts to silicon carbide", "design": {"semiconductor": "4H-SiC", "face": "(000-1)", "contact": "ScNi5"}, "name": "ScNi₅ on 4H-SiC(000-1)", "semiconductor": "4H-SiC", "semiconductor_face": "(000-1)", "contact": "ScNi5", "contact_structure": "relaxed from COD 1523295", "contact_space_group": "P6/mmm", "spin": "collinear, started from parallel moments", "terminating_element": null, "segregated_element": null, "method": "Periodic cells of alternating semiconductor and contact, each with two interfaces and its own orientation of the contact, which takes the strain. The learned potential PET-MAD chose each cell's endings and arrangement. Our DFT code then relaxed all but the semiconductor's middle in r²SCAN (PAW, 480 eV). A barrier joins r²SCAN's Fermi level to the bulk's HSE06 band edges through the electrostatic potential in that middle, with spin–orbit coupling in the valence edge. It is the named face's, and the interface energy is the mean of that face's and the opposite one's. The interface energy is against the bulk semiconductor and the strained contact, whose strain energy is r²SCAN's, at the chemical potentials given, which are in the middle of any range that is left free, and against the pure element for any added atoms. What any stress in that crystal adds to their difference is taken out. The comparison with measurements doesn't test that strain energy. The interface energy with no reservoir has each cell at the potentials that favour it least, of those that the two crystals allow. A relaxation has settled once its forces are under 0.12 eV/Å and the next step promises under 0.03 eV, or once they are under 0.35 eV/Å and two steps have gained under 0.03 eV.", "check_against_measurements": {"summary": "This method failed its comparison with measurements on such contacts. Against 8 published barriers of cleanly laid or reacted contacts on bare 6H-SiC, it was 0.39 eV off (root mean square), and 0.18 eV too high on average. Seven more, on oxygen-covered 3C-SiC, were 0.71 eV too low. Over all 15, the difference between two contacts was 0.51 eV off, which is worse than the 0.41 eV of predicting none, and had the right sign in only 12 of 23 pairs that differ by 0.2 eV or more. Most compounds, and interface energies, are unchecked. The calculated gaps are 0.11 to 0.14 eV under the measured ones in Hara's thesis (Kyoto University). So these values are this method's, and aren't known to be a real contact's.", "properties": {}}, "notes": ["on this polar face the barrier is rough, as the potential's slope in the semiconductor's middle is followed in a straight line to the face", "every interface is clean and at 0 K; the search lets the outer 3 to 4 Å of each crystal mix, which for a reactive metal can take up most or all of the contact, as that may be only 11 Å thick", "the search is short and can miss the lowest arrangement, and the barriers have no image lowering or band bending", "the k-mesh is shifted to leave out the zone's centre, so states at a band's very edge aren't sampled; a negative barrier means that the Fermi level lies in the band, and its size is rough", "VASP supplied the band edges' small steps from the k-mesh to the true extrema, and the spin–orbit shift", "the search could add or remove outer atoms, so the element that meets the contact needn't be the one that usually ends this face"], "electron_barrier_eV": 1.08, "hole_barrier_eV": 2.06, "hse06_band_gap_eV": 3.14, "interface_energy_J_per_m2": 0.66, "interface_energy_with_no_reservoir_J_per_m2": 1.21, "values_are": "means over the cells", "cells_without_a_result": 0, "barrier_standard_error_eV": 0.19, "barrier_standard_error_is": "from the 0.27 eV by which such a contact's cells usually scatter", "chemical_potentials_against_the_elements_eV": {"Si": -0.36, "C": -0.36, "Sc": -0.8, "Ni": -0.16}, "cells": [{"contact_face": "(0001)", "contact_strains_percent": [-0.1, -0.1], "area_angstrom2": 57.4, "formula": "C56Ni58Sc12Si64", "electron_barrier_eV": 1.04, "hole_barrier_eV": 2.1, "interface_energy_J_per_m2": 0.67, "rough_electron_barrier_at_the_opposite_face_eV": 1.49, "k_mesh": [4, 4, 1], "largest_force_eV_per_angstrom": 0.081, "relaxation_settled": true, "thickest_mixed_layer_angstrom": 0.5, "contact_atoms": 70, "contact_atoms_over_3.6_angstrom_from_the_semiconductors": 44, "structure_from_the_learned_potential": {"lattice_angstrom": [[6.152, 5.327, 0.0], [-7.689, 2.664, 0.0], [3.071, 1.776, 37.28]], "species": ["Ni", "Ni", "Ni", "Ni", "Ni", "Ni", "Ni", "Ni", "Ni", "Sc", "Sc", "Sc", "Si", "Ni", "Ni", "Ni", "Ni", "Si", "Si", "Si", "Si", "Si", "Si", "Si", "C", "C", "C", "C", "C", "C", "C", "Si", "Si", "Si", "Si", "Si", "Si", "Si", "C", "C", "C", "C", "C", "C", "C", "Si", "Si", "Si", "Si", "Si", "Si", "Si", "C", "C", "C", "C", "C", "C", "C", "Si", "Si", "Si", "Si", "Si", "Si", "Si", "C", "C", "C", "C", "C", "C", "C", "Si", "Si", "Si", "Si", "Si", "Si", "Si", "C", "C", "C", "C", "C", "C", "C", "Si", "Si", "Si", "Si", "Si", "Si", "Si", "C", "C", "C", "C", "C", "C", "C", "Si", "Si", "Si", "Si", "Si", "Si", "Si", "C", "C", "C", "C", "C", "C", "C", "Si", "Si", "Si", "Si", "Si", "Si", "Si", "C", "C", "C", "C", "C", "C", "C", "Si", "Si", "Si", "Si", "Si", "Si", "Si", "Ni", "Ni", "Ni", "Ni", "Ni", "Ni", "Ni", "Ni", "Ni", "Ni", "Ni", "Ni", "Ni", "Ni", "Ni", "Sc", "Sc", "Sc", "Ni", "Ni", "Ni", "Ni", "Ni", "Ni", "Ni", "Ni", "Ni", "Sc", "Sc", "Sc", "Ni", "Ni", "Ni", "Ni", "Ni", "Ni", "Ni", "Ni", "Ni", "Ni", "Ni", "Ni", "Ni", "Ni", "Ni", "Sc", "Sc", "Sc", "Ni", "Ni", "Ni", "Ni", "Ni", "Ni"], "cartesian_positions_angstrom": [[-1.3, 6.648, -14.489], [-6.642, 3.533, -14.486], [-1.273, 0.466, -14.486], [2.578, 5.335, -14.436], [0.246, 4.884, -14.435], [1.801, 3.091, -14.434], [-2.105, 4.466, -14.376], [-4.35, 3.928, -14.37], [-2.764, 2.252, -14.373], [3.779, 3.573, -12.934], [-0.329, 2.932, -12.937], [1.175, 6.804, -12.927], [-1.533, 7.986, -12.634], [-1.262, 5.508, -12.394], [-5.68, 4.142, -12.386], [-2.284, 0.998, -12.391], [-3.071, 3.551, -12.04], [-0.066, 5.323, -10.463], [1.579, 2.615, -10.462], [3.102, 5.39, -10.465], [-4.655, 2.763, -10.411], [-2.968, 5.319, -10.408], [-1.598, 2.583, -10.408], [-1.536, 7.994, -10.257], [1.504, 6.241, -9.878], [-0.003, 3.514, -9.875], [3.113, 3.572, -9.876], [-3.075, 3.555, -9.754], [-1.542, 0.872, -9.676], [-1.518, 6.223, -9.672], [-6.164, 3.569, -9.673], [0.001, 3.538, -7.926], [3.091, 3.563, -7.927], [1.523, 6.227, -7.927], [-3.075, 3.554, -7.862], [-1.544, 0.888, -7.817], [-6.15, 3.562, -7.815], [-1.532, 6.214, -7.815], [1.538, 4.442, -7.315], [-1.527, 4.424, -7.257], [-4.603, 4.461, -7.257], [-3.097, 1.778, -7.258], [-0.003, 1.788, -7.232], [0.01, 7.104, -7.232], [4.607, 4.435, -7.232], [0.0, 1.784, -5.343], [1.538, 4.442, -5.382], [-4.608, 4.452, -5.354], [4.608, 4.438, -5.343], [-3.087, 1.777, -5.355], [-1.532, 4.432, -5.354], [0.006, 7.102, -5.343], [-6.147, 3.555, -4.722], [3.069, 3.557, -4.723], [-3.076, 3.553, -4.724], [-1.538, 6.213, -4.722], [-1.541, 0.892, -4.722], [0.007, 3.557, -4.723], [1.538, 6.209, -4.723], [-6.152, 3.552, -2.832], [3.076, 3.552, -2.832], [-3.076, 3.552, -2.832], [-1.538, 6.215, -2.832], [-1.538, 0.888, -2.832], [0.0, 3.552, -2.832], [1.538, 6.215, -2.832], [-4.614, 2.664, -2.209], [-3.076, 5.327, -2.209], [-1.538, 2.664, -2.209], [0.0, 5.327, -2.209], [0.0, 0.0, -2.209], [1.538, 2.664, -2.209], [3.076, 5.327, -2.209], [-4.614, 2.664, -0.315], [-3.076, 5.327, -0.315], [-1.538, 2.664, -0.315], [0.0, 5.327, -0.315], [0.0, 0.0, -0.315], [1.538, 2.664, -0.315], [3.076, 5.327, -0.315], [-6.152, 3.552, 0.315], [3.076, 3.552, 0.315], [-3.076, 3.552, 0.315], [-1.538, 6.215, 0.315], [-1.538, 0.888, 0.315], [0.0, 3.552, 0.315], [1.538, 6.215, 0.315], [-6.152, 3.552, 2.203], [3.076, 3.552, 2.203], [-3.076, 3.552, 2.203], [-1.538, 6.215, 2.203], [-1.538, 0.888, 2.203], [0.0, 3.552, 2.203], [1.538, 6.215, 2.203], [0.0, 1.776, 2.826], [1.538, 4.44, 2.826], [-4.614, 4.44, 2.826], [4.614, 4.44, 2.826], [-3.076, 1.776, 2.826], [-1.538, 4.44, 2.826], [0.0, 7.103, 2.826], [-0.005, 1.757, 4.728], [1.536, 4.436, 4.704], [-4.614, 4.439, 4.72], [4.6, 4.453, 4.728], [-3.058, 1.78, 4.728], [-1.539, 4.442, 4.704], [0.003, 7.102, 4.704], [-6.146, 3.538, 5.36], [3.061, 3.552, 5.36], [-3.068, 3.563, 5.36], [-1.548, 6.225, 5.324], [-1.538, 0.887, 5.438], [-0.005, 3.537, 5.324], [1.552, 6.217, 5.324], [-1.557, 6.238, 7.185], [-0.013, 3.521, 7.185], [1.568, 6.216, 7.185], [3.038, 3.554, 7.243], [-3.054, 3.579, 7.244], [-6.137, 3.514, 7.243], [-1.538, 0.886, 7.398], [-0.001, 5.325, 7.689], [1.504, 2.622, 7.851], [-3.093, 5.374, 7.852], [-4.563, 2.651, 7.852], [3.018, 5.299, 7.949], [-1.532, 2.724, 7.949], [-1.486, 7.952, 7.949], [-0.001, 5.328, 9.479], [1.317, 2.471, 9.714], [-3.134, 5.615, 9.714], [-4.335, 2.572, 9.714], [2.734, 5.155, 9.885], [-1.516, 3.044, 9.885], [-1.218, 7.781, 9.886], [1.036, 6.338, 11.056], [0.352, 3.923, 11.057], [-1.394, 5.719, 11.058], [-2.736, 1.585, 11.081], [4.607, 4.827, 11.082], [-0.335, 1.575, 11.082], [2.83, 3.164, 11.119], [-5.695, 3.534, 11.119], [-3.286, 3.956, 11.12], [0.755, 2.575, 13.0], [-4.144, 2.031, 13.0], [-2.763, 6.056, 13.002], [0.0, 5.328, 13.042], [-1.537, 0.886, 13.048], [-4.613, 4.441, 13.11], [2.519, 4.595, 13.368], [-1.894, 3.512, 13.367], [-6.774, 2.549, 13.37], [1.015, 6.248, 14.991], [-3.6, 5.321, 15.08], [-0.485, 1.763, 14.994], [-1.305, 5.747, 14.991], [1.806, 2.212, 15.08], [-2.823, 1.362, 14.995], [4.844, 4.866, 14.996], [0.289, 3.988, 14.99], [-4.357, 3.121, 15.08], [-6.657, 2.666, 17.018], [2.565, 4.431, 17.018], [-2.056, 3.553, 17.018], [-2.545, 6.234, 16.977], [0.486, 2.67, 16.976], [-4.094, 1.75, 16.977], [0.001, 5.327, 16.941], [-4.613, 4.439, 17.022], [-1.537, 0.888, 16.956], [1.023, 6.204, 18.918], [-3.577, 5.335, 18.937], [-0.521, 1.779, 18.934], [-1.272, 5.774, 18.918], [1.781, 2.224, 18.936], [-2.819, 1.321, 18.934], [4.878, 4.888, 18.934], [0.248, 4.002, 18.918], [-4.355, 3.093, 18.938], [-6.655, 2.677, 20.752], [2.575, 4.423, 20.751], [-2.067, 3.548, 20.752], [-2.5, 6.213, 20.898], [0.482, 2.717, 20.896], [-4.132, 1.719, 20.896], [-0.001, 5.325, 20.905], [-4.614, 4.44, 20.85], [-1.536, 0.886, 20.909]]}, "structure_relaxed_in_r2scan": {"lattice_angstrom": [[6.152, 5.327, 0.0], [-7.689, 2.664, 0.0], [3.074, 1.774, 37.32]], "species": ["Ni", "Ni", "Ni", "Ni", "Ni", "Ni", "Ni", "Ni", "Ni", "Sc", "Sc", "Sc", "Si", "Ni", "Ni", "Ni", "Ni", "Si", "Si", "Si", "Si", "Si", "Si", "Si", "C", "C", "C", "C", "C", "C", "C", "Si", "Si", "Si", "Si", "Si", "Si", "Si", "C", "C", "C", "C", "C", "C", "C", "Si", "Si", "Si", "Si", "Si", "Si", "Si", "C", "C", "C", "C", "C", "C", "C", "Si", "Si", "Si", "Si", "Si", "Si", "Si", "C", "C", "C", "C", "C", "C", "C", "Si", "Si", "Si", "Si", "Si", "Si", "Si", "C", "C", "C", "C", "C", "C", "C", "Si", "Si", "Si", "Si", "Si", "Si", "Si", "C", "C", "C", "C", "C", "C", "C", "Si", "Si", "Si", "Si", "Si", "Si", "Si", "C", "C", "C", "C", "C", "C", "C", "Si", "Si", "Si", "Si", "Si", "Si", "Si", "C", "C", "C", "C", "C", "C", "C", "Si", "Si", "Si", "Si", "Si", "Si", "Si", "Ni", "Ni", "Ni", "Ni", "Ni", "Ni", "Ni", "Ni", "Ni", "Ni", "Ni", "Ni", "Ni", "Ni", "Ni", "Sc", "Sc", "Sc", "Ni", "Ni", "Ni", "Ni", "Ni", "Ni", "Ni", "Ni", "Ni", "Sc", "Sc", "Sc", "Ni", "Ni", "Ni", "Ni", "Ni", "Ni", "Ni", "Ni", "Ni", "Ni", "Ni", "Ni", "Ni", "Ni", "Ni", "Sc", "Sc", "Sc", "Ni", "Ni", "Ni", "Ni", "Ni", "Ni"], "cartesian_positions_angstrom": [[-1.296, 6.654, -14.489], [-6.647, 3.542, -14.496], [-1.275, 0.465, -14.494], [2.577, 5.333, -14.465], [0.248, 4.894, -14.466], [1.797, 3.095, -14.47], [-2.106, 4.474, -14.393], [-4.355, 3.928, -14.395], [-2.76, 2.253, -14.396], [3.736, 3.574, -12.894], [-0.316, 2.968, -12.9], [1.189, 6.782, -12.9], [-1.535, 7.998, -12.643], [-1.256, 5.499, -12.409], [-5.674, 4.153, -12.41], [-2.295, 1.002, -12.411], [-3.073, 3.552, -12.177], [-0.064, 5.323, -10.46], [1.573, 2.608, -10.463], [3.106, 5.387, -10.46], [-4.64, 2.766, -10.414], [-2.972, 5.298, -10.414], [-1.612, 2.588, -10.414], [-1.538, 7.99, -10.271], [1.513, 6.238, -9.872], [-0.007, 3.518, -9.87], [3.109, 3.562, -9.874], [-3.075, 3.551, -9.719], [-1.536, 0.873, -9.67], [-1.525, 6.223, -9.671], [-6.165, 3.557, -9.672], [-0.001, 3.533, -7.928], [3.093, 3.56, -7.929], [1.523, 6.226, -7.928], [-3.076, 3.551, -7.847], [-1.542, 0.886, -7.821], [-6.151, 3.557, -7.822], [-1.533, 6.212, -7.821], [1.538, 4.44, -7.313], [-1.525, 4.425, -7.246], [-4.607, 4.458, -7.248], [-3.095, 1.772, -7.246], [-0.002, 1.784, -7.226], [0.009, 7.101, -7.226], [4.608, 4.433, -7.226], [-0.001, 1.783, -5.344], [1.538, 4.439, -5.381], [-4.61, 4.45, -5.353], [4.608, 4.435, -5.344], [-3.086, 1.774, -5.352], [-1.531, 4.431, -5.352], [0.006, 7.1, -5.344], [-6.149, 3.554, -4.719], [3.069, 3.555, -4.72], [-3.076, 3.552, -4.721], [-1.537, 6.212, -4.719], [-1.541, 0.889, -4.719], [0.007, 3.556, -4.72], [1.538, 6.207, -4.72], [-6.152, 3.552, -2.832], [3.076, 3.552, -2.832], [-3.076, 3.552, -2.832], [-1.538, 6.215, -2.832], [-1.538, 0.888, -2.832], [0.0, 3.552, -2.832], [1.538, 6.215, -2.832], [-4.614, 2.664, -2.209], [-3.076, 5.327, -2.209], [-1.538, 2.664, -2.209], [0.0, 5.327, -2.209], [0.0, 0.0, -2.209], [1.538, 2.664, -2.209], [3.076, 5.327, -2.209], [-4.614, 2.664, -0.315], [-3.076, 5.327, -0.315], [-1.538, 2.664, -0.315], [0.0, 5.327, -0.315], [0.0, 0.0, -0.315], [1.538, 2.664, -0.315], [3.076, 5.327, -0.315], [-6.152, 3.552, 0.315], [3.076, 3.552, 0.315], [-3.076, 3.552, 0.315], [-1.538, 6.215, 0.315], [-1.538, 0.888, 0.315], [0.0, 3.552, 0.315], [1.538, 6.215, 0.315], [-6.152, 3.552, 2.203], [3.076, 3.552, 2.203], [-3.076, 3.552, 2.203], [-1.538, 6.215, 2.203], [-1.538, 0.888, 2.203], [0.0, 3.552, 2.203], [1.538, 6.215, 2.203], [0.0, 1.776, 2.826], [1.538, 4.44, 2.826], [-4.614, 4.44, 2.826], [4.614, 4.44, 2.826], [-3.076, 1.776, 2.826], [-1.538, 4.44, 2.826], [0.0, 7.103, 2.826], [-0.004, 1.76, 4.728], [1.536, 4.437, 4.707], [-4.614, 4.44, 4.72], [4.603, 4.452, 4.729], [-3.06, 1.78, 4.728], [-1.54, 4.442, 4.707], [0.003, 7.103, 4.707], [-6.145, 3.539, 5.356], [3.062, 3.553, 5.355], [-3.069, 3.563, 5.355], [-1.546, 6.224, 5.324], [-1.538, 0.888, 5.429], [-0.005, 3.54, 5.323], [1.549, 6.218, 5.323], [-1.555, 6.236, 7.191], [-0.012, 3.524, 7.19], [1.565, 6.216, 7.19], [3.042, 3.553, 7.242], [-3.057, 3.577, 7.242], [-6.138, 3.519, 7.243], [-1.538, 0.886, 7.389], [-0.0, 5.324, 7.696], [1.504, 2.625, 7.846], [-3.093, 5.372, 7.846], [-4.566, 2.652, 7.845], [3.022, 5.298, 7.935], [-1.536, 2.722, 7.936], [-1.487, 7.955, 7.938], [0.002, 5.321, 9.493], [1.329, 2.494, 9.709], [-3.126, 5.591, 9.709], [-4.359, 2.568, 9.708], [2.75, 5.161, 9.859], [-1.524, 3.027, 9.862], [-1.228, 7.786, 9.863], [1.074, 6.309, 11.062], [0.294, 3.897, 11.065], [-1.39, 5.772, 11.061], [-2.73, 1.577, 11.081], [4.608, 4.835, 11.08], [-0.339, 1.568, 11.077], [2.836, 3.179, 11.107], [-5.706, 3.536, 11.107], [-3.286, 3.942, 11.11], [0.768, 2.572, 13.003], [-4.141, 2.039, 13.006], [-2.767, 6.05, 13.007], [0.0, 5.326, 13.05], [-1.533, 0.888, 13.065], [-4.611, 4.441, 13.12], [2.513, 4.615, 13.349], [-1.878, 3.509, 13.351], [-6.776, 2.535, 13.354], [1.017, 6.25, 15.002], [-3.6, 5.321, 15.084], [-0.475, 1.755, 15.004], [-1.304, 5.748, 14.999], [1.81, 2.217, 15.085], [-2.815, 1.372, 15.009], [4.837, 4.863, 15.0], [0.292, 3.986, 14.993], [-4.358, 3.122, 15.08], [-6.661, 2.666, 17.033], [2.569, 4.438, 17.033], [-2.049, 3.551, 17.03], [-2.55, 6.227, 16.991], [0.503, 2.671, 16.991], [-4.097, 1.763, 16.99], [0.004, 5.321, 16.954], [-4.61, 4.435, 17.032], [-1.534, 0.884, 16.972], [1.025, 6.207, 18.936], [-3.575, 5.33, 18.96], [-0.513, 1.778, 18.952], [-1.27, 5.774, 18.934], [1.789, 2.227, 18.96], [-2.817, 1.33, 18.955], [4.875, 4.885, 18.956], [0.253, 4.002, 18.938], [-4.357, 3.097, 18.96], [-6.658, 2.678, 20.823], [2.573, 4.426, 20.823], [-2.061, 3.55, 20.819], [-2.498, 6.203, 20.918], [0.494, 2.722, 20.919], [-4.144, 1.73, 20.919], [0.002, 5.327, 20.926], [-4.612, 4.435, 20.882], [-1.535, 0.889, 20.92]]}}, {"contact_face": "(0001)", "contact_strains_percent": [-1.9, -1.9], "area_angstrom2": 73.7, "formula": "C72Ni67Sc17Si81", "electron_barrier_eV": 1.12, "hole_barrier_eV": 2.02, "interface_energy_J_per_m2": 0.64, "rough_electron_barrier_at_the_opposite_face_eV": 1.73, "k_mesh": [4, 4, 1], "largest_force_eV_per_angstrom": 0.09, "relaxation_settled": true, "thickest_mixed_layer_angstrom": 0.6, "contact_atoms": 84, "contact_atoms_over_3.6_angstrom_from_the_semiconductors": 58, "structure_from_the_learned_potential": {"lattice_angstrom": [[9.227, 0.0, 0.0], [4.614, 7.991, 0.0], [2.566, 1.755, 36.022]], "species": ["Ni", "Ni", "Ni", "Ni", "Ni", "Ni", "Ni", "Ni", "Ni", "Ni", "Ni", "Ni", "Sc", "Sc", "Sc", "Sc", "Si", "Ni", "Ni", "Ni", "Ni", "Ni", "Ni", "Ni", "Si", "Si", "Si", "Si", "Si", "Si", "Si", "Si", "Si", "C", "C", "C", "C", "C", "C", "C", "C", "C", "Si", "Si", "Si", "Si", "Si", "Si", "Si", "Si", "Si", "C", "C", "C", "C", "C", "C", "C", "C", "C", "Si", "Si", "Si", "Si", "Si", "Si", "Si", "Si", "Si", "C", "C", "C", "C", "C", "C", "C", "C", "C", "Si", "Si", "Si", "Si", "Si", "Si", "Si", "Si", "Si", "C", "C", "C", "C", "C", "C", "C", "C", "C", "Si", "Si", "Si", "Si", "Si", "Si", "Si", "Si", "Si", "C", "C", "C", "C", "C", "C", "C", "C", "C", "Si", "Si", "Si", "Si", "Si", "Si", "Si", "Si", "Si", "C", "C", "C", "C", "C", "C", "C", "C", "C", "Si", "Si", "Si", "Si", "Si", "Si", "Si", "Si", "Si", "C", "C", "C", "C", "C", "C", "C", "C", "C", "Si", "Si", "Si", "Si", "Si", "Si", "Si", "Si", "Si", "C", "C", "C", "C", "C", "C", "C", "C", "C", "Si", "Si", "Si", "Si", "Si", "Si", "Si", "Si", "Sc", "Ni", "Ni", "Ni", "Ni", "Ni", "Ni", "Ni", "Ni", "Sc", "Sc", "Sc", "Sc", "Ni", "Ni", "Ni", "Ni", "Ni", "Ni", "Ni", "Ni", "Ni", "Ni", "Ni", "Ni", "Sc", "Sc", "Sc", "Sc", "Ni", "Ni", "Ni", "Ni", "Ni", "Ni", "Ni", "Ni", "Ni", "Ni", "Ni", "Ni", "Ni", "Ni", "Ni", "Ni", "Ni", "Ni", "Ni", "Ni", "Sc", "Sc", "Sc", "Sc", "Ni", "Ni", "Ni", "Ni", "Ni", "Ni", "Ni", "Ni"], "cartesian_positions_angstrom": [[5.705, 2.844, -14.613], [6.858, 0.85, -14.609], [8.018, 6.845, -14.605], [3.413, 2.842, -14.608], [2.254, 0.853, -14.6], [10.322, 6.858, -14.602], [8.032, 2.86, -14.598], [9.184, 4.841, -14.57], [10.324, 2.863, -14.572], [4.55, 4.856, -14.564], [12.636, 6.832, -14.56], [5.683, 6.831, -14.512], [9.106, 0.95, -13.175], [6.913, 4.739, -13.172], [11.458, 4.834, -13.151], [4.642, 0.903, -12.957], [6.874, 7.512, -12.674], [9.131, 6.194, -12.585], [2.245, 2.149, -12.586], [6.896, 2.201, -12.572], [4.55, 3.537, -12.563], [11.493, 7.496, -12.557], [9.212, 3.541, -12.14], [4.752, 6.295, -12.026], [9.227, 5.374, -10.47], [1.577, 2.645, -10.469], [4.616, 2.719, -10.466], [7.645, 2.642, -10.465], [10.812, 7.971, -10.463], [7.666, 7.978, -10.384], [3.105, 5.347, -10.371], [4.601, 7.975, -10.332], [6.129, 5.329, -10.33], [4.621, 0.895, -9.873], [9.226, 3.554, -9.86], [3.074, 3.565, -9.754], [10.773, 6.211, -9.754], [1.528, 0.885, -9.748], [7.679, 6.211, -9.745], [6.154, 3.558, -9.738], [7.695, 0.891, -9.738], [4.613, 6.219, -9.704], [9.228, 3.555, -7.93], [4.617, 0.893, -7.924], [3.074, 3.558, -7.874], [10.768, 6.215, -7.874], [6.153, 3.554, -7.863], [7.691, 0.892, -7.862], [7.69, 6.216, -7.86], [1.536, 0.892, -7.862], [4.615, 6.218, -7.816], [3.084, 1.775, -7.267], [9.229, 7.115, -7.267], [6.144, 1.774, -7.261], [10.755, 4.436, -7.262], [7.7, 4.436, -7.259], [9.227, 1.79, -7.259], [4.613, 4.439, -7.236], [12.3, 7.106, -7.236], [6.154, 7.108, -7.232], [6.146, 1.776, -5.359], [7.696, 4.439, -5.359], [9.229, 7.109, -5.362], [9.228, 1.784, -5.359], [10.759, 4.438, -5.362], [12.301, 7.107, -5.345], [3.081, 1.777, -5.362], [4.614, 4.438, -5.345], [6.153, 7.107, -5.342], [7.689, 0.894, -4.724], [9.227, 3.553, -4.718], [10.763, 6.215, -4.724], [1.54, 0.894, -4.724], [3.072, 3.552, -4.724], [4.613, 6.216, -4.716], [4.613, 0.888, -4.722], [6.155, 3.552, -4.724], [7.692, 6.216, -4.724], [7.69, 0.888, -2.832], [9.227, 3.552, -2.832], [10.765, 6.215, -2.832], [1.538, 0.888, -2.832], [3.076, 3.552, -2.832], [4.614, 6.215, -2.832], [4.614, 0.888, -2.832], [6.152, 3.552, -2.832], [7.69, 6.215, -2.832], [0.0, 0.0, -2.209], [1.538, 2.664, -2.209], [3.076, 5.327, -2.209], [3.076, 0.0, -2.209], [4.614, 2.664, -2.209], [6.152, 5.327, -2.209], [6.152, 0.0, -2.209], [7.69, 2.664, -2.209], [9.227, 5.327, -2.209], [0.0, 0.0, -0.315], [1.538, 2.664, -0.315], [3.076, 5.327, -0.315], [3.076, 0.0, -0.315], [4.614, 2.664, -0.315], [6.152, 5.327, -0.315], [6.152, 0.0, -0.315], [7.69, 2.664, -0.315], [9.227, 5.327, -0.315], [7.69, 0.888, 0.315], [9.227, 3.552, 0.315], [10.765, 6.215, 0.315], [1.538, 0.888, 0.315], [3.076, 3.552, 0.315], [4.614, 6.215, 0.315], [4.614, 0.888, 0.315], [6.152, 3.552, 0.315], [7.69, 6.215, 0.315], [7.69, 0.888, 2.203], [9.227, 3.552, 2.203], [10.765, 6.215, 2.203], [1.538, 0.888, 2.203], [3.076, 3.552, 2.203], [4.614, 6.215, 2.203], [4.614, 0.888, 2.203], [6.152, 3.552, 2.203], [7.69, 6.215, 2.203], [6.152, 1.776, 2.826], [7.69, 4.44, 2.826], [9.227, 7.103, 2.826], [9.227, 1.776, 2.826], [10.765, 4.44, 2.826], [12.303, 7.103, 2.826], [3.076, 1.776, 2.826], [4.614, 4.44, 2.826], [6.152, 7.103, 2.826], [6.158, 1.782, 4.72], [7.683, 4.445, 4.721], [9.236, 7.098, 4.722], [9.226, 1.773, 4.726], [10.757, 4.436, 4.71], [12.302, 7.101, 4.716], [3.077, 1.771, 4.717], [4.606, 4.443, 4.712], [6.158, 7.104, 4.721], [7.687, 0.876, 5.361], [9.222, 3.556, 5.345], [10.774, 6.202, 5.368], [1.543, 0.884, 5.375], [3.064, 3.55, 5.339], [4.616, 6.218, 5.344], [4.624, 0.885, 5.342], [6.135, 3.566, 5.358], [7.696, 6.221, 5.375], [4.636, 0.882, 7.214], [3.049, 3.546, 7.21], [4.623, 6.225, 7.216], [9.182, 3.541, 7.227], [6.134, 3.57, 7.247], [7.686, 0.887, 7.252], [10.785, 6.182, 7.258], [7.708, 6.232, 7.268], [1.546, 0.882, 7.27], [7.659, 2.661, 7.794], [4.578, 2.657, 7.833], [10.719, 2.669, 7.85], [10.77, 7.953, 7.882], [9.232, 5.308, 7.888], [-0.0, -0.003, 7.887], [3.122, 5.304, 7.878], [6.157, 5.368, 7.888], [3.12, 0.024, 7.896], [4.147, 2.644, 9.669], [10.659, 2.662, 9.741], [10.565, 7.681, 9.759], [3.525, 5.203, 9.756], [3.48, 0.152, 9.774], [5.993, 5.633, 9.775], [9.268, 5.389, 9.79], [4.624, 7.86, 9.792], [7.384, 2.625, 9.9], [5.037, 3.982, 11.167], [5.053, 1.306, 11.176], [6.679, 7.639, 11.267], [9.498, 1.409, 11.319], [7.356, 0.098, 11.33], [9.503, 3.842, 11.327], [7.373, 5.116, 11.337], [11.358, 5.5, 11.332], [2.653, 2.591, 12.06], [9.3, 6.758, 12.123], [4.66, 6.472, 12.157], [7.164, 2.613, 12.527], [1.352, 0.588, 13.455], [10.576, 4.627, 13.479], [3.631, 4.59, 13.47], [4.8, 2.614, 13.464], [3.639, 0.626, 13.475], [7.093, 6.594, 13.487], [5.96, 4.624, 13.491], [5.963, 0.605, 13.491], [11.696, 6.62, 13.509], [9.525, 2.609, 13.53], [8.314, 0.587, 13.548], [8.316, 4.637, 13.55], [2.524, 2.608, 15.62], [4.811, 6.604, 15.648], [7.136, 2.612, 15.771], [9.428, 6.606, 15.64], [4.821, 1.286, 15.459], [7.118, 5.269, 15.483], [9.457, 1.283, 15.495], [11.733, 5.271, 15.466], [7.116, 7.935, 15.456], [4.819, 3.939, 15.459], [11.733, 7.954, 15.487], [9.451, 3.933, 15.502], [3.664, 0.611, 17.446], [5.97, 4.609, 17.474], [8.282, 0.613, 17.481], [10.591, 4.612, 17.47], [4.817, 2.609, 17.471], [7.128, 6.609, 17.46], [9.441, 2.607, 17.49], [11.741, 6.606, 17.458], [1.366, 0.606, 17.469], [3.665, 4.607, 17.454], [5.968, 0.613, 17.481], [8.28, 4.608, 17.48], [2.512, 2.614, 19.325], [4.826, 6.605, 19.339], [7.124, 2.605, 19.364], [9.439, 6.602, 19.325], [4.776, 1.26, 19.46], [7.123, 5.307, 19.454], [9.463, 1.256, 19.461], [11.753, 5.28, 19.451], [7.146, 7.945, 19.465], [4.801, 3.946, 19.455], [11.741, 7.916, 19.458], [9.445, 3.949, 19.455]]}, "structure_relaxed_in_r2scan": {"lattice_angstrom": [[9.227, 0.0, 0.0], [4.614, 7.991, 0.0], [2.581, 1.766, 36.044]], "species": ["Ni", "Ni", "Ni", "Ni", "Ni", "Ni", "Ni", "Ni", "Ni", "Ni", "Ni", "Ni", "Sc", "Sc", "Sc", "Sc", "Si", "Ni", "Ni", "Ni", "Ni", "Ni", "Ni", "Ni", "Si", "Si", "Si", "Si", "Si", "Si", "Si", "Si", "Si", "C", "C", "C", "C", "C", "C", "C", "C", "C", "Si", "Si", "Si", "Si", "Si", "Si", "Si", "Si", "Si", "C", "C", "C", "C", "C", "C", "C", "C", "C", "Si", "Si", "Si", "Si", "Si", "Si", "Si", "Si", "Si", "C", "C", "C", "C", "C", "C", "C", "C", "C", "Si", "Si", "Si", "Si", "Si", "Si", "Si", "Si", "Si", "C", "C", "C", "C", "C", "C", "C", "C", "C", "Si", "Si", "Si", "Si", "Si", "Si", "Si", "Si", "Si", "C", "C", "C", "C", "C", "C", "C", "C", "C", "Si", "Si", "Si", "Si", "Si", "Si", "Si", "Si", "Si", "C", "C", "C", "C", "C", "C", "C", "C", "C", "Si", "Si", "Si", "Si", "Si", "Si", "Si", "Si", "Si", "C", "C", "C", "C", "C", "C", "C", "C", "C", "Si", "Si", "Si", "Si", "Si", "Si", "Si", "Si", "Si", "C", "C", "C", "C", "C", "C", "C", "C", "C", "Si", "Si", "Si", "Si", "Si", "Si", "Si", "Si", "Sc", "Ni", "Ni", "Ni", "Ni", "Ni", "Ni", "Ni", "Ni", "Sc", "Sc", "Sc", "Sc", "Ni", "Ni", "Ni", "Ni", "Ni", "Ni", "Ni", "Ni", "Ni", "Ni", "Ni", "Ni", "Sc", "Sc", "Sc", "Sc", "Ni", "Ni", "Ni", "Ni", "Ni", "Ni", "Ni", "Ni", "Ni", "Ni", "Ni", "Ni", "Ni", "Ni", "Ni", "Ni", "Ni", "Ni", "Ni", "Ni", "Sc", "Sc", "Sc", "Sc", "Ni", "Ni", "Ni", "Ni", "Ni", "Ni", "Ni", "Ni"], "cartesian_positions_angstrom": [[5.686, 2.826, -14.614], [6.831, 0.844, -14.609], [8.008, 6.841, -14.582], [3.396, 2.837, -14.613], [2.241, 0.848, -14.581], [10.308, 6.847, -14.608], [8.015, 2.851, -14.637], [9.168, 4.83, -14.597], [10.306, 2.857, -14.599], [4.544, 4.849, -14.584], [12.626, 6.832, -14.579], [5.676, 6.826, -14.552], [9.085, 0.937, -13.161], [6.892, 4.73, -13.16], [11.466, 4.841, -13.126], [4.62, 0.89, -12.916], [6.848, 7.501, -12.647], [9.134, 6.136, -12.593], [2.194, 2.18, -12.594], [6.925, 2.219, -12.582], [4.541, 3.524, -12.587], [11.479, 7.494, -12.582], [9.199, 3.534, -12.153], [4.798, 6.323, -12.05], [9.235, 5.376, -10.458], [1.583, 2.648, -10.459], [4.617, 2.727, -10.474], [7.649, 2.642, -10.454], [10.82, 7.966, -10.472], [7.659, 7.976, -10.382], [3.106, 5.347, -10.384], [4.609, 7.979, -10.34], [6.138, 5.332, -10.34], [4.623, 0.895, -9.873], [9.229, 3.554, -9.852], [3.078, 3.568, -9.742], [10.778, 6.212, -9.742], [1.533, 0.887, -9.732], [7.684, 6.215, -9.732], [6.157, 3.56, -9.733], [7.698, 0.891, -9.731], [4.618, 6.219, -9.695], [9.23, 3.554, -7.922], [4.618, 0.892, -7.927], [3.076, 3.559, -7.872], [10.77, 6.214, -7.872], [6.157, 3.556, -7.864], [7.695, 0.893, -7.863], [7.693, 6.215, -7.859], [1.538, 0.894, -7.859], [4.617, 6.219, -7.821], [3.088, 1.777, -7.257], [9.233, 7.116, -7.257], [6.146, 1.774, -7.255], [10.759, 4.437, -7.251], [7.702, 4.437, -7.248], [9.23, 1.79, -7.248], [4.617, 4.44, -7.228], [12.304, 7.108, -7.228], [6.157, 7.108, -7.225], [6.148, 1.775, -5.359], [7.698, 4.438, -5.356], [9.23, 7.11, -5.36], [9.229, 1.785, -5.355], [10.761, 4.438, -5.358], [12.303, 7.106, -5.346], [3.083, 1.776, -5.36], [4.615, 4.439, -5.346], [6.156, 7.106, -5.343], [7.69, 0.892, -4.719], [9.229, 3.553, -4.713], [10.764, 6.216, -4.719], [1.54, 0.893, -4.719], [3.075, 3.552, -4.719], [4.615, 6.217, -4.712], [4.615, 0.889, -4.717], [6.155, 3.552, -4.719], [7.694, 6.216, -4.719], [7.69, 0.888, -2.832], [9.227, 3.552, -2.832], [10.765, 6.215, -2.832], [1.538, 0.888, -2.832], [3.076, 3.552, -2.832], [4.614, 6.215, -2.832], [4.614, 0.888, -2.832], [6.152, 3.552, -2.832], [7.69, 6.215, -2.832], [0.0, 0.0, -2.209], [1.538, 2.664, -2.209], [3.076, 5.327, -2.209], [3.076, 0.0, -2.209], [4.614, 2.664, -2.209], [6.152, 5.327, -2.209], [6.152, 0.0, -2.209], [7.69, 2.664, -2.209], [9.227, 5.327, -2.209], [0.0, 0.0, -0.315], [1.538, 2.664, -0.315], [3.076, 5.327, -0.315], [3.076, 0.0, -0.315], [4.614, 2.664, -0.315], [6.152, 5.327, -0.315], [6.152, 0.0, -0.315], [7.69, 2.664, -0.315], [9.227, 5.327, -0.315], [7.69, 0.888, 0.315], [9.227, 3.552, 0.315], [10.765, 6.215, 0.315], [1.538, 0.888, 0.315], [3.076, 3.552, 0.315], [4.614, 6.215, 0.315], [4.614, 0.888, 0.315], [6.152, 3.552, 0.315], [7.69, 6.215, 0.315], [7.69, 0.888, 2.203], [9.227, 3.552, 2.203], [10.765, 6.215, 2.203], [1.538, 0.888, 2.203], [3.076, 3.552, 2.203], [4.614, 6.215, 2.203], [4.614, 0.888, 2.203], [6.152, 3.552, 2.203], [7.69, 6.215, 2.203], [6.152, 1.776, 2.826], [7.69, 4.44, 2.826], [9.227, 7.103, 2.826], [9.227, 1.776, 2.826], [10.765, 4.44, 2.826], [12.303, 7.103, 2.826], [3.076, 1.776, 2.826], [4.614, 4.44, 2.826], [6.152, 7.103, 2.826], [6.16, 1.78, 4.722], [7.686, 4.442, 4.724], [9.238, 7.096, 4.722], [9.228, 1.772, 4.73], [10.756, 4.435, 4.71], [12.303, 7.1, 4.716], [3.078, 1.769, 4.719], [4.608, 4.442, 4.711], [6.161, 7.105, 4.722], [7.689, 0.873, 5.359], [9.223, 3.555, 5.344], [10.776, 6.199, 5.362], [1.546, 0.882, 5.376], [3.064, 3.55, 5.33], [4.617, 6.219, 5.335], [4.627, 0.883, 5.339], [6.136, 3.565, 5.355], [7.699, 6.219, 5.369], [4.636, 0.877, 7.213], [3.053, 3.545, 7.201], [4.629, 6.225, 7.209], [9.183, 3.537, 7.235], [6.138, 3.568, 7.252], [7.69, 0.887, 7.26], [10.79, 6.179, 7.254], [7.715, 6.228, 7.267], [1.55, 0.884, 7.278], [7.656, 2.66, 7.79], [4.574, 2.653, 7.823], [10.726, 2.671, 7.853], [10.769, 7.946, 7.877], [9.239, 5.309, 7.889], [0.006, -0.008, 7.886], [3.134, 5.302, 7.868], [6.16, 5.372, 7.878], [3.128, 0.02, 7.898], [4.159, 2.649, 9.659], [10.651, 2.671, 9.736], [10.583, 7.692, 9.757], [3.518, 5.218, 9.749], [3.483, 0.111, 9.778], [5.982, 5.61, 9.764], [9.253, 5.371, 9.789], [4.615, 7.876, 9.787], [7.406, 2.634, 9.912], [5.061, 3.968, 11.153], [5.065, 1.313, 11.148], [6.669, 7.646, 11.263], [9.51, 1.421, 11.302], [7.379, 0.113, 11.306], [9.493, 3.835, 11.313], [7.382, 5.13, 11.308], [11.317, 5.54, 11.285], [2.663, 2.599, 12.025], [9.28, 6.78, 12.114], [4.651, 6.457, 12.134], [7.151, 2.615, 12.551], [1.338, 0.583, 13.451], [10.563, 4.64, 13.465], [3.622, 4.593, 13.471], [4.796, 2.613, 13.487], [3.625, 0.63, 13.486], [7.075, 6.597, 13.489], [5.952, 4.628, 13.502], [5.955, 0.603, 13.503], [11.686, 6.621, 13.497], [9.524, 2.611, 13.534], [8.31, 0.582, 13.55], [8.309, 4.65, 13.551], [2.516, 2.612, 15.624], [4.807, 6.604, 15.664], [7.129, 2.612, 15.82], [9.422, 6.607, 15.644], [4.815, 1.284, 15.459], [7.115, 5.265, 15.484], [9.451, 1.285, 15.495], [11.723, 5.272, 15.455], [7.108, 7.942, 15.455], [4.819, 3.939, 15.461], [11.736, 7.958, 15.486], [9.448, 3.932, 15.494], [3.661, 0.614, 17.452], [5.966, 4.613, 17.487], [8.28, 0.61, 17.494], [10.586, 4.612, 17.469], [4.813, 2.612, 17.481], [7.122, 6.611, 17.464], [9.435, 2.608, 17.497], [11.734, 6.608, 17.464], [1.36, 0.606, 17.476], [3.662, 4.61, 17.456], [5.966, 0.614, 17.488], [8.278, 4.612, 17.488], [2.512, 2.616, 19.353], [4.822, 6.608, 19.382], [7.121, 2.61, 19.424], [9.434, 6.604, 19.353], [4.781, 1.262, 19.474], [7.124, 5.312, 19.462], [9.467, 1.263, 19.47], [11.749, 5.279, 19.444], [7.142, 7.947, 19.468], [4.8, 3.939, 19.466], [11.729, 7.926, 19.468], [9.445, 3.947, 19.459]]}}], "notes_on_the_results": {"notes": ["the search could add or remove atoms at the chemical potentials given, as if from a reservoir, and the interface energy includes what that gained; had the two crystals been their only source, with pure elements left over, the same cells would give 1.21 J/m², or less if those elements reacted in turn", "the learned potential has no spin; in r²SCAN the moments were started parallel, and some may have turned over; no other start was tried, though another order may lie lower, and the real crystal may be antiferromagnetic or nonmagnetic"]}, "run_times": ["structure search with the learned potential PET-MAD, 3 runs (190 to 246 atoms): 749 to 1,523 s each on 16 vCPUs (AMD EPYC, Intel Xeon).", "r²SCAN relaxation in our DFT code, 2 runs (190 to 237 atoms): 587 to 704 s each on 16 vCPUs (Intel Xeon).", "r²SCAN single point in our DFT code (190 atoms): 23,010 s on 16 vCPUs (Intel Xeon).", "r²SCAN single point in our DFT code (237 atoms): 653 s on 60 vCPUs (Intel Xeon).", "r²SCAN relaxation of the bulk contact, strained and unstrained, in our DFT code, 2 runs (6 atoms): 75 to 85 s each on 4 vCPUs (Intel Xeon)."]}